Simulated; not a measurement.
{"formula": "ZnPdF6", "space_group": "R-3", "property": "point defect", "of": {"defect": "Cu on Zn's site"}, "method": {"name": "r²SCAN supercell at one k-point, searched from several starting structures in PBEsol, corrected for its size, and set against HSE06's band edges", "program": "VASP 6.6.1, with our DFT code for the band edges and the permittivity, and pydefect 0.10.1 for the correction", "known_error": "Twenty-nine levels of Ti to Cu, nearly all in tetrahedral semiconductors, were 0.2 eV from measured ones on average, but both in gaps of over 3.5 eV were 0.8 too high; formation energies were 0.5 eV off for Schottky and Frenkel pairs, nearly all in halides, and a like calculation of neutral oxygen vacancies was 0.8 eV off."}, "notes": ["Charges from +1 to −3 were calculated, in a supercell of 64 atoms whose images lie 9.9 Å apart. There, at one mean-value k-point, away from Γ, VASP relaxed 15 defect structures with PBEsol, and then, with r²SCAN, the best at each charge that the defect held. A relaxation stops, often at its first step in the second functional, once it is predicted to gain under 4 meV more in the first or 8 meV in the second, and that gain is counted. One that runs out of steps may have up to 50 meV left. The size correction (after Kumagai and Oba) uses a static permittivity of 6.0 to 7.0 by axis.", "Each charge's spin was chosen at a k-point that splits degenerate levels, and in PBEsol unless another came close there, so a higher one may be the true one. Only the nearest neighbours are listed, so longer bonds may be left out.", "The remaining notes are on the crystal's structure and ground state.", "In our tests on compounds of Rh, Ir, Pd, Pt or Au with oxygen or a halogen, the gap in r²SCAN was typically 30 to 50% narrower than HSE06's, which may itself be too wide."], "caution": "Some of these results are doubtful; see the notes after them.", "structure": {"cell": {"a": 4.954, "c": 13.646}, "sites": [["Zn", "3a", 0, 0, 0], ["Pd", "3b", 0, 0, 0.5], ["F", "18f", 0.0102, 0.3594, 0.2485]], "relaxed_in": "r²SCAN", "starting_structure": "a measured one from the Crystallography Open Database"}, "values": {"stable_charges": null, "transition_levels": null, "formation_energy_with_fermi_level_at_valence_band_top_eV": null, "formation_energy_with_fermi_level_in_mid_gap_eV": null}, "ground_state": {"method": "r²SCAN", "program": "our DFT code", "energy_above_hull_meV_per_atom": 0, "magnetic_order": "none"}, "notes_on_the_results": {"notes": ["The band edges are HSE06's, by our DFT code, 3.9 eV apart. Aligned by the mean electrostatic potential, HSE06's valence-band top lies 1.31 eV below r²SCAN's, and its conduction-band bottom 0.46 eV above r²SCAN's, whose gap is 2.09 eV with the supercell's settings. Unless it is said below, a deep level stays put while those edges move, so its depth changes by that edge's shift.", "The defect's levels aren't settled, since at a charge of +1 a run didn't finish or didn't settle.", "The study goes on without counting those runs of the defect, so none of the numbers below is settled. As the Fermi level rises through the gap, the defect's charge goes from +1 to 0, then −1. (+1/0) lies 1.59 eV above the valence-band top and 2.27 eV below the conduction-band bottom. (0/−1) lies 3.11 eV above the valence-band top and 0.76 eV below the conduction-band bottom. A missing state could only deepen the acceptor level.", "At a charge of −1, it has 6 F at 1.96 Å, where Zn had 6 F at 2.01 Å. At a charge of 0, with one unpaired electron and 74% of the atoms' spin on one Cu, it has 6 F at 1.91 to 2.01 Å, where Zn had 6 F at 2.01 Å. At a charge of +1, with two unpaired electrons and 53% of the atoms' spin on one Cu, it has 6 F at 1.94 Å, where Zn had 6 F at 2.01 Å.", "Formation energy, not settled: 0.05 eV with the Fermi level in mid-gap (−1.54 eV at the valence-band top and −0.70 eV at the conduction-band bottom), under the conditions of growth that favour the defect most, with chemical potentials, counted from the elements at 0 K, of −2.44 eV for Cu and −4.76 eV for Zn, in equilibrium with solid CuPdF₆ (structure by analogy). Where the energy is below zero, the defect would form until it had moved the Fermi level.", "At a charge of +1 the defect can capture an electron from the conduction-band bottom, which frees 2.27 eV. Its luminescence isn't settled, since its levels aren't, so these numbers are only for information. The atoms then move, by 1.4 amu^½ Å in mass-weighted distance, and give 0.35 eV to phonons, so the emission peaks at 1.92 eV. Of that relaxation, 0.19 eV is the correction for the cell's size, mostly for the ions' polarisation beyond it. The motion and its forces are only those within the cell. By the forces that set off that motion, the phonons' mean energy is 57 meV, and so the Huang–Rhys factor is 6.2. That makes the band 0.33 eV wide at half its height in the cold, and 0.37 eV at 300 K. The two states' parabolas cross 2.6 eV up, which is the classical barrier to capture without light. Any error in HSE06's gap passes into these energies.", "At a charge of +1 at least one starting structure didn't settle, or rearranged the whole cell, and is left out. Where Cu has a partly filled d or f shell, its levels are less sure, since r²SCAN misplaces such a shell."]}, "run_times": {"this_property": ["Our DFT code, r²SCAN single point (8 atoms, 100 k-points): 5 s on 4 vCPUs (AMD EPYC).", "Our DFT code, HSE06 single point with band energies (8 atoms, 100 k-points, bands at 1 k-point): 22 s on 16 vCPUs (AMD EPYC).", "Our DFT code, r²SCAN single point with band energies (8 atoms, 6×6×6 k-mesh, bands at 4 k-points): 6 s on 4 vCPUs (AMD EPYC).", "Our DFT code, r²SCAN DFPT Γ-point phonons, permittivity and Born charges with their ground state (8 atoms, 196 k-points, further k-points of its own for the field's response): 17 s on 16 vCPUs (AMD EPYC).", "pydefect, finite-size charge corrections, 15 runs: 2 to 3 s each on 4 vCPUs (AMD EPYC), summing to 41 s.", "Its runs, timed or not, include those on the perfect crystal, and any on an element, but not those behind its hull of competing phases."]}}